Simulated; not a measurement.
{"series": "dissociative adsorption, as the face changes (reaction: Sb(CH₃)₃(g) → Sb(CH₃)₂* + CH₃*; crystal: GaP; cover of the other sites: none)", "what_changes": "the face", "about": "These values are gathered from the members' own records, and the series may have further members that aren't given here. A pair of members is compared in the methods that have both. The methods disagree on it if two put it in opposite orders, each by more than any stated margin, and it's otherwise too close to tell if one is within that margin. Signs are counted likewise. A percentage is null where the mean size is within the margin. Agreement between methods doesn't show that they're right.", "quantities": [{"quantity": "the barrier from the lowest earlier minimum on the surface to the saddle, in eV", "methods_and_checks": ["Plane-wave PAW DFT on slabs in VASP 6.6.1, with no zero-point terms. A learned potential proposed the structures, r²SCAN+rVV10 converged them, and any other method is a single point on those. This sort of step missed our check against measurements. Against 3 measured activation energies of hydrides' and HCl's sticking on Si(001) and Ge(001), with zero-point terms added and the lowest of our mechanisms for each, r²SCAN+rVV10 was off by 0.33 eV on average (98% of their mean size), and too low in each. On the same structures the error was 0.26 eV (77%) in HSE06-D3(BJ), 0.21 eV (62%) in rev-vdW-DF2, 0.19 eV (57%) in RPBE. An apparent activation energy of sticking is only a rough measure of the saddle's energy from the gas. These checks, and any counts of repeated searches, are from calculations in our DFT code, another code. On our DFT code's structures for 81 cases, VASP's barriers and energies differed from that code's by a mean 0.016 eV in r²SCAN+rVV10 (1.4% of their mean size), by 0.009 eV or less in HSE06-D3(BJ) and RPBE (under 1%), and by 0.031 eV in rev-vdW-DF2 (3%). In the 38 quickest of 64 cases that were repeated whole, r²SCAN+rVV10's values differed by a median 0.013 eV (1%). But three of those searches ended with another path or site, and had values up to fourfold, or 1.5 eV, apart. RPBE has no dispersion term, so can put a state that dispersion binds, as it does a large adsorbed molecule, far too high. The methods' agreement is therefore also counted without it."], "members": [{"member": "(001)-2×4 with mixed dimers, at the two atoms of one dimer (bare Ga and bare P)", "note": "Its reaction energy is for the product in which Sb(CH₃)₂ goes to the Ga atom and CH₃ to the P atom, and its other values are for a path on which Sb(CH₃)₂ goes to the P atom and CH₃ to the Ga atom.", "r²SCAN+rVV10": 1.61, "HSE06-D3(BJ)": 1.62, "rev-vdW-DF2": 1.54, "RPBE": 1.88}, {"member": "(110), at two bonded surface atoms (bare Ga and bare P)", "note": "Its own record lists a doubt. In its lowest product a fragment is also bonded to a further atom of the surface, and other members may have missed such a form.", "r²SCAN+rVV10": 1.78, "HSE06-D3(BJ)": 1.87, "rev-vdW-DF2": 1.64, "RPBE": 1.68}], "agreement": {"margin": 0.03, "all methods but RPBE": {"on_each_member's_sign": {"agree": 2, "disagree": 0}, "on_each_pair's_order": {"agree": 1, "disagree": 0}}, "all methods": {"on_each_member's_sign": {"agree": 2, "disagree": 0}, "on_each_pair's_order": {"agree": 0, "disagree": 1}}, "HSE06-D3(BJ) against r²SCAN+rVV10": {"on_each_member's_sign": {"agree": 2, "disagree": 0}, "on_each_pair's_order": {"agree": 1, "disagree": 0}, "mean_difference": 0.05, "mean_absolute_difference_as_percent_of_the_mean_size": 2.9, "mean_absolute_difference_in_changes_between_members_as_percent_of_their_mean_size": 47.1}, "rev-vdW-DF2 against r²SCAN+rVV10": {"on_each_member's_sign": {"agree": 2, "disagree": 0}, "on_each_pair's_order": {"agree": 1, "disagree": 0}, "mean_difference": -0.105, "mean_absolute_difference_as_percent_of_the_mean_size": 6.2, "mean_absolute_difference_in_changes_between_members_as_percent_of_their_mean_size": 41.2}, "RPBE against r²SCAN+rVV10": {"on_each_member's_sign": {"agree": 2, "disagree": 0}, "on_each_pair's_order": {"agree": 0, "disagree": 1}, "mean_difference": 0.085, "mean_absolute_difference_as_percent_of_the_mean_size": 10.9, "mean_absolute_difference_in_changes_between_members_as_percent_of_their_mean_size": 217.6}}}, {"quantity": "the largest rise on the whole way from the reactants to the products, any desorption included, in eV", "methods_and_checks": ["Plane-wave PAW DFT on slabs in VASP 6.6.1, with no zero-point terms. A learned potential proposed the structures, r²SCAN+rVV10 converged them, and any other method is a single point on those. This sort of step missed our check against measurements. Against 3 measured activation energies of hydrides' and HCl's sticking on Si(001) and Ge(001), with zero-point terms added and the lowest of our mechanisms for each, r²SCAN+rVV10 was off by 0.33 eV on average (98% of their mean size), and too low in each. On the same structures the error was 0.26 eV (77%) in HSE06-D3(BJ), 0.21 eV (62%) in rev-vdW-DF2, 0.19 eV (57%) in RPBE. An apparent activation energy of sticking is only a rough measure of the saddle's energy from the gas. These checks, and any counts of repeated searches, are from calculations in our DFT code, another code. On our DFT code's structures for 81 cases, VASP's barriers and energies differed from that code's by a mean 0.016 eV in r²SCAN+rVV10 (1.4% of their mean size), by 0.009 eV or less in HSE06-D3(BJ) and RPBE (under 1%), and by 0.031 eV in rev-vdW-DF2 (3%). In the 38 quickest of 64 cases that were repeated whole, r²SCAN+rVV10's values differed by a median 0.013 eV (1%). But three of those searches ended with another path or site, and had values up to fourfold, or 1.5 eV, apart. RPBE has no dispersion term, so can put a state that dispersion binds, as it does a large adsorbed molecule, far too high. The methods' agreement is therefore also counted without it."], "members": [{"member": "(001)-2×4 with mixed dimers, at the two atoms of one dimer (bare Ga and bare P)", "note": "Its reaction energy is for the product in which Sb(CH₃)₂ goes to the Ga atom and CH₃ to the P atom, and its other values are for a path on which Sb(CH₃)₂ goes to the P atom and CH₃ to the Ga atom.", "r²SCAN+rVV10": 1.61, "HSE06-D3(BJ)": 1.62, "rev-vdW-DF2": 1.54, "RPBE": 1.88}, {"member": "(110), at two bonded surface atoms (bare Ga and bare P)", "note": "Its own record lists a doubt. In its lowest product a fragment is also bonded to a further atom of the surface, and other members may have missed such a form.", "r²SCAN+rVV10": 1.78, "HSE06-D3(BJ)": 1.87, "rev-vdW-DF2": 1.64, "RPBE": 1.68}], "agreement": {"margin": 0.03, "all methods but RPBE": {"on_each_member's_sign": {"agree": 2, "disagree": 0}, "on_each_pair's_order": {"agree": 1, "disagree": 0}}, "all methods": {"on_each_member's_sign": {"agree": 2, "disagree": 0}, "on_each_pair's_order": {"agree": 0, "disagree": 1}}, "HSE06-D3(BJ) against r²SCAN+rVV10": {"on_each_member's_sign": {"agree": 2, "disagree": 0}, "on_each_pair's_order": {"agree": 1, "disagree": 0}, "mean_difference": 0.05, "mean_absolute_difference_as_percent_of_the_mean_size": 2.9, "mean_absolute_difference_in_changes_between_members_as_percent_of_their_mean_size": 47.1}, "rev-vdW-DF2 against r²SCAN+rVV10": {"on_each_member's_sign": {"agree": 2, "disagree": 0}, "on_each_pair's_order": {"agree": 1, "disagree": 0}, "mean_difference": -0.105, "mean_absolute_difference_as_percent_of_the_mean_size": 6.2, "mean_absolute_difference_in_changes_between_members_as_percent_of_their_mean_size": 41.2}, "RPBE against r²SCAN+rVV10": {"on_each_member's_sign": {"agree": 2, "disagree": 0}, "on_each_pair's_order": {"agree": 0, "disagree": 1}, "mean_difference": 0.085, "mean_absolute_difference_as_percent_of_the_mean_size": 10.9, "mean_absolute_difference_in_changes_between_members_as_percent_of_their_mean_size": 217.6}}}, {"quantity": "the saddle's energy from the gas, in eV", "methods_and_checks": ["Plane-wave PAW DFT on slabs in VASP 6.6.1, with no zero-point terms. A learned potential proposed the structures, r²SCAN+rVV10 converged them, and any other method is a single point on those. This sort of step missed our check against measurements. Against 3 measured activation energies of hydrides' and HCl's sticking on Si(001) and Ge(001), with zero-point terms added and the lowest of our mechanisms for each, r²SCAN+rVV10 was off by 0.33 eV on average (98% of their mean size), and too low in each. On the same structures the error was 0.26 eV (77%) in HSE06-D3(BJ), 0.21 eV (62%) in rev-vdW-DF2, 0.19 eV (57%) in RPBE. An apparent activation energy of sticking is only a rough measure of the saddle's energy from the gas. These checks, and any counts of repeated searches, are from calculations in our DFT code, another code. On our DFT code's structures for 81 cases, VASP's barriers and energies differed from that code's by a mean 0.016 eV in r²SCAN+rVV10 (1.4% of their mean size), by 0.009 eV or less in HSE06-D3(BJ) and RPBE (under 1%), and by 0.031 eV in rev-vdW-DF2 (3%). In the 38 quickest of 64 cases that were repeated whole, r²SCAN+rVV10's values differed by a median 0.013 eV (1%). But three of those searches ended with another path or site, and had values up to fourfold, or 1.5 eV, apart. RPBE has no dispersion term, so can put a state that dispersion binds, as it does a large adsorbed molecule, far too high. The methods' agreement is therefore also counted without it."], "members": [{"member": "(001)-2×4 with mixed dimers, at the two atoms of one dimer (bare Ga and bare P)", "note": "Its reaction energy is for the product in which Sb(CH₃)₂ goes to the Ga atom and CH₃ to the P atom, and its other values are for a path on which Sb(CH₃)₂ goes to the P atom and CH₃ to the Ga atom.", "r²SCAN+rVV10": 0.65, "HSE06-D3(BJ)": 0.5, "rev-vdW-DF2": 0.71, "RPBE": 1.49}, {"member": "(110), at two bonded surface atoms (bare Ga and bare P)", "note": "Its own record lists a doubt. In its lowest product a fragment is also bonded to a further atom of the surface, and other members may have missed such a form.", "r²SCAN+rVV10": 0.56, "HSE06-D3(BJ)": 0.39, "rev-vdW-DF2": 0.56, "RPBE": 1.46}], "agreement": {"margin": 0.03, "all methods but RPBE": {"on_each_member's_sign": {"agree": 2, "disagree": 0}, "on_each_pair's_order": {"agree": 1, "disagree": 0}}, "all methods": {"on_each_member's_sign": {"agree": 2, "disagree": 0}, "on_each_pair's_order": {"agree": 0, "disagree": 0, "too_close_to_tell": 1}}, "HSE06-D3(BJ) against r²SCAN+rVV10": {"on_each_member's_sign": {"agree": 2, "disagree": 0}, "on_each_pair's_order": {"agree": 1, "disagree": 0}, "mean_difference": -0.16, "mean_absolute_difference_as_percent_of_the_mean_size": 26.4, "mean_absolute_difference_in_changes_between_members_as_percent_of_their_mean_size": 22.2}, "rev-vdW-DF2 against r²SCAN+rVV10": {"on_each_member's_sign": {"agree": 2, "disagree": 0}, "on_each_pair's_order": {"agree": 1, "disagree": 0}, "mean_difference": 0.03, "mean_absolute_difference_as_percent_of_the_mean_size": 5.0, "mean_absolute_difference_in_changes_between_members_as_percent_of_their_mean_size": 66.7}, "RPBE against r²SCAN+rVV10": {"on_each_member's_sign": {"agree": 2, "disagree": 0}, "on_each_pair's_order": {"agree": 0, "disagree": 0, "too_close_to_tell": 1}, "mean_difference": 0.87, "mean_absolute_difference_as_percent_of_the_mean_size": 143.8, "mean_absolute_difference_in_changes_between_members_as_percent_of_their_mean_size": 66.7}}}, {"quantity": "the adsorption energy, in eV", "methods_and_checks": ["Plane-wave PAW DFT on slabs in VASP 6.6.1, with no zero-point terms. A learned potential proposed the structures, r²SCAN+rVV10 converged them, and any other method is a single point on those. This sort of step missed our check against measurements. Against 3 measured activation energies of hydrides' and HCl's sticking on Si(001) and Ge(001), with zero-point terms added and the lowest of our mechanisms for each, r²SCAN+rVV10 was off by 0.33 eV on average (98% of their mean size), and too low in each. On the same structures the error was 0.26 eV (77%) in HSE06-D3(BJ), 0.21 eV (62%) in rev-vdW-DF2, 0.19 eV (57%) in RPBE. An apparent activation energy of sticking is only a rough measure of the saddle's energy from the gas. These checks, and any counts of repeated searches, are from calculations in our DFT code, another code. On our DFT code's structures for 81 cases, VASP's barriers and energies differed from that code's by a mean 0.016 eV in r²SCAN+rVV10 (1.4% of their mean size), by 0.009 eV or less in HSE06-D3(BJ) and RPBE (under 1%), and by 0.031 eV in rev-vdW-DF2 (3%). In the 38 quickest of 64 cases that were repeated whole, r²SCAN+rVV10's values differed by a median 0.013 eV (1%). But three of those searches ended with another path or site, and had values up to fourfold, or 1.5 eV, apart. RPBE has no dispersion term, so can put a state that dispersion binds, as it does a large adsorbed molecule, far too high. The methods' agreement is therefore also counted without it."], "members": [{"member": "(001)-2×4 with mixed dimers, at the two atoms of one dimer (bare Ga and bare P)", "note": "Its reaction energy is for the product in which Sb(CH₃)₂ goes to the Ga atom and CH₃ to the P atom, and its other values are for a path on which Sb(CH₃)₂ goes to the P atom and CH₃ to the Ga atom.", "r²SCAN+rVV10": -0.96, "HSE06-D3(BJ)": -1.12, "rev-vdW-DF2": -0.83, "RPBE": -0.39}, {"member": "(110), at two bonded surface atoms (bare Ga and bare P)", "note": "Its own record lists a doubt. In its lowest product a fragment is also bonded to a further atom of the surface, and other members may have missed such a form.", "r²SCAN+rVV10": -1.22, "HSE06-D3(BJ)": -1.48, "rev-vdW-DF2": -1.08, "RPBE": -0.22}], "agreement": {"margin": 0.03, "all methods but RPBE": {"on_each_member's_sign": {"agree": 2, "disagree": 0}, "on_each_pair's_order": {"agree": 1, "disagree": 0}}, "all methods": {"on_each_member's_sign": {"agree": 2, "disagree": 0}, "on_each_pair's_order": {"agree": 0, "disagree": 1}}, "HSE06-D3(BJ) against r²SCAN+rVV10": {"on_each_member's_sign": {"agree": 2, "disagree": 0}, "on_each_pair's_order": {"agree": 1, "disagree": 0}, "mean_difference": -0.21, "mean_absolute_difference_as_percent_of_the_mean_size": 19.3, "mean_absolute_difference_in_changes_between_members_as_percent_of_their_mean_size": 38.5}, "rev-vdW-DF2 against r²SCAN+rVV10": {"on_each_member's_sign": {"agree": 2, "disagree": 0}, "on_each_pair's_order": {"agree": 1, "disagree": 0}, "mean_difference": 0.135, "mean_absolute_difference_as_percent_of_the_mean_size": 12.4, "mean_absolute_difference_in_changes_between_members_as_percent_of_their_mean_size": 3.8}, "RPBE against r²SCAN+rVV10": {"on_each_member's_sign": {"agree": 2, "disagree": 0}, "on_each_pair's_order": {"agree": 0, "disagree": 1}, "mean_difference": 0.785, "mean_absolute_difference_as_percent_of_the_mean_size": 72.0, "mean_absolute_difference_in_changes_between_members_as_percent_of_their_mean_size": 165.4}}}, {"quantity": "the reaction energy, in eV", "methods_and_checks": ["Plane-wave PAW DFT on slabs in VASP 6.6.1, with no zero-point terms. A learned potential proposed the structures, r²SCAN+rVV10 converged them, and any other method is a single point on those. This sort of step missed our check against measurements. Against 3 measured activation energies of hydrides' and HCl's sticking on Si(001) and Ge(001), with zero-point terms added and the lowest of our mechanisms for each, r²SCAN+rVV10 was off by 0.33 eV on average (98% of their mean size), and too low in each. On the same structures the error was 0.26 eV (77%) in HSE06-D3(BJ), 0.21 eV (62%) in rev-vdW-DF2, 0.19 eV (57%) in RPBE. An apparent activation energy of sticking is only a rough measure of the saddle's energy from the gas. These checks, and any counts of repeated searches, are from calculations in our DFT code, another code. On our DFT code's structures for 81 cases, VASP's barriers and energies differed from that code's by a mean 0.016 eV in r²SCAN+rVV10 (1.4% of their mean size), by 0.009 eV or less in HSE06-D3(BJ) and RPBE (under 1%), and by 0.031 eV in rev-vdW-DF2 (3%). In the 38 quickest of 64 cases that were repeated whole, r²SCAN+rVV10's values differed by a median 0.013 eV (1%). But three of those searches ended with another path or site, and had values up to fourfold, or 1.5 eV, apart. RPBE has no dispersion term, so can put a state that dispersion binds, as it does a large adsorbed molecule, far too high. The methods' agreement is therefore also counted without it."], "members": [{"member": "(001)-2×4 with mixed dimers, at the two atoms of one dimer (bare Ga and bare P)", "note": "Its reaction energy is for the product in which Sb(CH₃)₂ goes to the Ga atom and CH₃ to the P atom, and its other values are for a path on which Sb(CH₃)₂ goes to the P atom and CH₃ to the Ga atom.", "r²SCAN+rVV10": -1.35, "HSE06-D3(BJ)": -1.56, "rev-vdW-DF2": -1.26, "RPBE": -0.64}, {"member": "(110), at two bonded surface atoms (bare Ga and bare P)", "note": "Its own record lists a doubt. In its lowest product a fragment is also bonded to a further atom of the surface, and other members may have missed such a form.", "r²SCAN+rVV10": -1.64, "HSE06-D3(BJ)": -1.98, "rev-vdW-DF2": -1.52, "RPBE": -0.41}], "agreement": {"margin": 0.03, "all methods but RPBE": {"on_each_member's_sign": {"agree": 2, "disagree": 0}, "on_each_pair's_order": {"agree": 1, "disagree": 0}}, "all methods": {"on_each_member's_sign": {"agree": 2, "disagree": 0}, "on_each_pair's_order": {"agree": 0, "disagree": 1}}, "HSE06-D3(BJ) against r²SCAN+rVV10": {"on_each_member's_sign": {"agree": 2, "disagree": 0}, "on_each_pair's_order": {"agree": 1, "disagree": 0}, "mean_difference": -0.275, "mean_absolute_difference_as_percent_of_the_mean_size": 18.4, "mean_absolute_difference_in_changes_between_members_as_percent_of_their_mean_size": 44.8}, "rev-vdW-DF2 against r²SCAN+rVV10": {"on_each_member's_sign": {"agree": 2, "disagree": 0}, "on_each_pair's_order": {"agree": 1, "disagree": 0}, "mean_difference": 0.105, "mean_absolute_difference_as_percent_of_the_mean_size": 7.0, "mean_absolute_difference_in_changes_between_members_as_percent_of_their_mean_size": 10.3}, "RPBE against r²SCAN+rVV10": {"on_each_member's_sign": {"agree": 2, "disagree": 0}, "on_each_pair's_order": {"agree": 0, "disagree": 1}, "mean_difference": 0.97, "mean_absolute_difference_as_percent_of_the_mean_size": 64.9, "mean_absolute_difference_in_changes_between_members_as_percent_of_their_mean_size": 179.3}}}]}